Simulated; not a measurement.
{"formula": "Y3Rh2IrZn3", "space_group": "P-62m", "property": "orbital make-up of the electronic states", "method": {"name": "r²SCAN, with Löwdin's projections of the states", "program": "our DFT code", "known_error": "In our tests on 61 crystals, our DFT code and VASP agreed within 0.05 eV on a centre and 1 point on a share nine times in ten, but another choice of orbitals often changes a share by 10 to 60% of itself, and typically moves a centre by 0.1 eV, or by 0.3 for an early metal's d and 0.7 for a metal's p."}, "notes": ["Our DFT code projects the states on free atoms' orbitals, made orthogonal by Löwdin's method, and our own script averages over energy, so counts and shares are approximate.", "A shell's centre is the mean energy of the middle 80% of its filled states, over all its element's atoms, and its marks are the means around their 10% and 90% points. Its count includes its share of the bonds, so a formally empty shell has one too.", "In our tests against measurement (in arXiv:1505.05245 and arXiv:2007.11150), r²SCAN put the d states of Zn and Cd 1.6 to 3.2 eV too high.", "Energies are from the Fermi level, and states are counted down to −12 eV, or −17 for Y 4d and Zn 3d. A shell may have gaps between its marks, so its centre is a mean and needn't be a level. Weight in a distant band can pull a mark far out, and the centre too.", "Densities of states are of both spins, and are converged to about 5%, except beside narrow peaks and in dips. Those at the Fermi level are averaged over about 0.1 eV, so beside a steep edge they take in its tail.", "The rest of the states lies in shells that aren't named, such as most elements' outer s, or in no orbital, as between the atoms. Most metals' empty p shells aren't projected on, so their neighbours' counts and shares take in part of that weight.", "The d shell of Y is wide enough to take in part of the neighbours' states, so its weight in the filled states and at the Fermi level can be too high.", "These states are calculated without spin–orbit coupling, which would split Ir 5d."], "values": {"filled_shells": {"Y 4d": {"electrons_per_atom": 2.2, "centre_eV": -2.59, "lower_mark_eV": -5.2, "upper_mark_eV": -0.6}, "Rh 4d": {"electrons_per_atom": 8.6, "centre_eV": -2.39, "lower_mark_eV": -3.5, "upper_mark_eV": -1.5}, "Ir 5d": {"electrons_per_atom": 8.5, "centre_eV": -2.46, "lower_mark_eV": -4.5, "upper_mark_eV": -1.3}, "Zn 3d": {"electrons_per_atom": 10.0, "centre_eV": -7.24, "lower_mark_eV": -7.4, "upper_mark_eV": -7.0}}, "states_at_the_fermi_level_per_eV_per_atom": 0.47, "mean_states_per_eV_per_atom_in_ranges_from_the_fermi_level": {"−1.5 to 0 eV": 0.43, "−0.3 to 0 eV": 0.34, "0 to 0.3 eV": 0.61, "0 to 1.5 eV": 0.66}, "shares_at_the_fermi_level_percent": {"Y 4d": 42, "Rh 4d": 15, "Ir 5d": 7, "Zn 3d": 1, "the rest": 35}, "states_at_the_fermi_level_per_eV_per_atom_of_its_element": {"Y 4d": 0.6, "Rh 4d": 0.32, "Ir 5d": 0.31, "Zn 3d": 0.01}}, "structure": {"cell": {"a": 7.069, "c": 3.913}, "sites": [["Y", "3f", 0.4078, 0, 0], ["Rh", "2d", "1/3", "2/3", 0.5], ["Ir", "1a", 0, 0, 0], ["Zn", "3g", 0.756, 0, 0.5]], "relaxed_in": "r²SCAN", "starting_structure": "a calculated one from the Open Quantum Materials Database"}, "ground_state": {"method": "r²SCAN", "program": "our DFT code", "energy_above_hull_meV_per_atom": 27, "magnetic_order": "none"}, "notes_on_the_results": {"notes": ["Within 1.5 eV of the Fermi level the density of states, per eV and atom and averaged over about 0.1 eV, is highest (0.87) at +1.35 eV. Within 1.5 eV of the Fermi level it is lowest (0.29) at −1.30 eV."]}, "run_times": {"this_property": ["Our DFT code, r²SCAN single point with density of states (9 atoms, 324 k-points, 2,057-point k-mesh for the density of states): 23 s on 16 vCPUs (AMD EPYC)."]}}